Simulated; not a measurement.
{"subject": "Diffusion of P along the coincidence interface of Cu(111) with Al-terminated α-Al2O3(0001)", "series": ["Solutes and the host's own atoms diffusing along the coincidence interface of Cu(111) with Al-terminated α-Al2O3(0001), in which the moving element changes", "Diffusion of P along interfaces of Cu (fcc), in which the liner or cap changes"], "method": "Plane-wave PAW r²SCAN, at a cutoff of 540 eV, with no spin–orbit coupling, zero-point energy, tunnelling or entropy. The periodic cell has 175 sites and one defect, 9.1 Å from its images. Its size is fixed, as are the atoms at its second interface, 15.0 Å away through the Cu and 10.1 Å on the other side. The perfect crystal's cell has 108 sites, and meshes that are about as dense. A learned potential proposed the defect's forms and the hops between them, some of several atoms at once, from 4.5 Å into the Cu, where heights are negative, to 1.0 Å beyond the interface. The guest wasn't tried on the sites of the Al2O3 or inside that, where it may lie lower. An optimiser of ours then relaxed on r²SCAN's forces the forms that might be lowest, and the forms and saddles of the lowest routes, aiming at 0.03 eV/Å, on 6 k-points and with a Gaussian smearing of 0.25 eV. Those runs had no spin. It passed by those of the host's hops that the potential, corrected by the case's DFT results, put about 0.3 eV or more under their route's top. Hops in which atoms pass from site to site in a ring round the cell were left out. Each relaxed hop was traced from end to end, in steps that move no atom by more than about 1 Å, so a short one may have no points but its ends and its top. No frequencies were calculated. Each energy is a single point on 33 k-points, with a search for lower electronic states, extrapolated from a smearing of 0.15 eV. There the program solves a few k-points and interpolates to the rest, and the search's trials take a coarser mesh. The other methods are such single points on r²SCAN's deciding structures, on 33 k-points, scaled to their own volume of Cu: PBEsol (510 eV, lengths × 0.9964) and RPBE (510 eV, lengths × 1.0269). Lengths, charges and moments are r²SCAN's. A route is a chain of hops that carries P on without end, at least partly along the named direction, and its migration barrier is its highest point over that defect's lowest form. A guest and its vacancy or extra atom travel together, within about half the cell's width, so routes on which they part are left out. Each activation energy counts from the lowest state in its own cell, so where the interface binds the mover it can have a higher one than the crystal and still carry more. An activation energy adds the cost of forming that defect from the lowest state of P in the same cell, with the host's atoms taken from or given to the perfect crystal.", "known_errors": "In random cases without a gap, a second search, twice as hard and on another potential, changed the easiest direction's value by 0.03 eV on average (2% of the mean value), and by over 0.1 eV in 4 of 32, and the other direction's by 0.02 eV on average (1% of the mean value), and by over 0.1 eV in 3 of 32. In tests, mostly of metals' grain boundaries, a new search in a cell of about twice the area changed the easiest direction's value by 0.15 eV on average (8% of the mean value), and by over 0.1 eV in 7 of 12, and the other direction's by 0.13 eV on average (6% of the mean value), and by over 0.1 eV in 3 of 11. One ordered boundary or interface at 0 K isn't a real one, which is more disordered and has many routes.", "lab_check": "This sort missed its lab check, of activation energies along wires' interfaces. Differences between liners or caps were off by 0.39 eV, or 128% of their measured size. Real liners and caps are often amorphous, and ours are crystals.", "clean_interface": {"method": "r²SCAN", "surface_cells_of_wire_and_partner": [13, 4], "angle_between_their_shortest_lattice_vectors_deg": 13.9, "wire_strain_percent": 0, "partner_principal_strains_percent": [-4.2, -4.2], "wire_thickness_A": 15.0, "partner_thickness_A": 10.1, "wire_atoms_in_a_full_layer": 13, "wire_atoms_added_at_the_interface": 4, "wires_outer_layers": [{"atoms": 4, "spacing_from_the_partners_first_layer_A": 0.79}, {"atoms": 13, "spacing_from_the_partners_first_layer_A": 2.64}], "pairs_across_the_interface": {"Cu-Al": {"shortest_A": 2.63, "within_3.04_A": {"pairs_per_nm2": 30.6, "mean_A": 2.77}}, "Cu-O": {"shortest_A": 2.0, "within_2.38_A": {"pairs_per_nm2": 16.7, "mean_A": 2.08}}}, "work_of_parting_one_layer_within_the_wire_J_m2": 2.94, "found_by": "learned potentials' searches over translations and the number of the wire's atoms, with the lowest forms relaxed in r²SCAN. The orientation and termination were chosen, and the interface was kept sharp."}, "doubts": ["Some of these results are doubtful; see the notes after them."], "in_the_perfect_crystal": [{"defect": "P on a site", "searched": {"PET-MAD": {"starts": 5, "forms": 1}, "r²SCAN": {"forms": 1}}, "forms": [{"form": "A", "P": {"neighbours_A": {"Cu": [2.53, 2.53, 2.53, 2.53, 2.53, 2.53, 2.53, 2.53, 2.53, 2.53, 2.53, 2.53]}, "next_atom_beyond_those_A": 3.6, "Voronoi_volume_A3": 11.4, "from_the_nearest_Cu_site_A": 0.0, "Bader_charge_e": -0.57}, "over_the_lowest_form_eV": {"r²SCAN": 0.0}}], "lowest_form_over_the_lowest_state_of_P_here_eV": {"r²SCAN": 0.0, "PBEsol": 0.0, "RPBE": 0.0}}, {"defect": "P in place of Cu, with one Cu vacancy", "searched": {"PET-MAD": {"starts": 20, "forms": 5, "paths": 9}, "r²SCAN": {"forms": 1, "paths": 2}}, "forms": [{"form": "A", "P": {"neighbours_A": {"Cu": [2.48, 2.48, 2.48, 2.48, 2.5, 2.53, 2.53, 2.53, 2.53, 2.53, 2.54]}, "next_atom_beyond_those_A": 3.59, "Voronoi_volume_A3": 12.0, "from_the_nearest_Cu_site_A": 0.01, "Bader_charge_e": -0.57}, "emptiest_Cu_site_before_it_was_emptied": {"neighbours_A": {"Cu": [2.53, 2.53, 2.53, 2.53, 2.53, 2.53, 2.53, 2.53, 2.53, 2.53, 2.53, 2.53]}, "next_atom_beyond_those_A": 3.58, "Voronoi_volume_A3": 11.4}, "nearest_atom_to_that_site_now_A": 2.47, "P_to_that_A": 2.52, "over_the_lowest_form_eV": {"r²SCAN": 0.0}}], "lowest_form_over_the_lowest_state_of_P_here_eV": {"r²SCAN": 0.88, "PBEsol": 1.01, "RPBE": 0.78}, "main_hops": [{"hop": 1, "between_forms": ["A", "A"], "atoms_that_move_A": [["P", 2.52]], "P_at_the_top": {"neighbours_A": {"Cu": [2.25, 2.25, 2.26, 2.26]}, "next_atom_beyond_those_A": 2.72, "Voronoi_volume_A3": 14.1, "Bader_charge_e": -0.41}, "top_over_its_two_ends_eV": {"r²SCAN": [0.6, 0.6]}, "top_over_the_lowest_form_eV": {"r²SCAN": 0.6}}, {"hop": 2, "between_forms": ["A", "A"], "atoms_that_move_A": [["Cu", 2.42]], "Cu_at_the_top": {"neighbours_A": {"P": [2.25], "Cu": [2.34, 2.36, 2.37, 2.68, 2.68, 2.79, 2.79]}, "next_atom_beyond_those_A": 3.22, "Voronoi_volume_A3": 14.4, "Bader_charge_e": 0.15}, "top_over_its_two_ends_eV": {"r²SCAN": [0.62, 0.62]}, "top_over_the_lowest_form_eV": {"r²SCAN": 0.62}}], "lowest_route_in_any_direction": {"hops_in_a_repeat": 4, "repeat_A": 2.53, "highest_hop": 2, "migration_barrier_eV": {"r²SCAN": 0.62, "PBEsol": 0.63, "RPBE": 0.51}}}, {"defect": "P as an interstitial, or on a site beside an interstitial Cu atom", "searched": {"PET-MAD": {"starts": 59, "forms": 5, "paths": 168}, "r²SCAN": {"forms": 1, "paths": 2, "further_tops_looked_at": 1}}, "forms": [{"form": "A", "P": {"neighbours_A": {"Cu": [2.06, 2.15, 2.15, 2.15, 2.16, 2.39]}, "next_atom_beyond_those_A": 2.72, "Voronoi_volume_A3": 9.7, "from_the_nearest_Cu_site_A": 1.21, "Bader_charge_e": -0.43}, "host_atoms_well_off_their_sites": 1, "over_the_lowest_form_eV": {"r²SCAN": 0.0}}], "lowest_form_over_the_lowest_state_of_P_here_eV": {"r²SCAN": 2.29, "PBEsol": 2.42, "RPBE": 1.87}, "main_hops": [{"hop": 1, "between_forms": ["A", "A"], "atoms_that_move_A": [["P", 1.71], ["Cu", 1.21]], "P_at_the_top": {"neighbours_A": {"Cu": [2.02, 2.02, 2.27, 2.28, 2.28, 2.28]}, "next_atom_beyond_those_A": 2.79, "Voronoi_volume_A3": 9.8, "Bader_charge_e": -0.4}, "top_over_its_two_ends_eV": {"r²SCAN": [0.63, 0.63]}, "top_over_the_lowest_form_eV": {"r²SCAN": 0.63}}], "lowest_route_in_any_direction": {"hops_in_a_repeat": 2, "repeat_A": 2.53, "highest_hop": 1, "migration_barrier_eV": {"r²SCAN": 0.63, "PBEsol": 0.64, "RPBE": 0.55}}}], "at_the_interface": [{"defect": "P on a site", "searched": {"PET-MAD": {"starts": 28, "forms": 12}, "r²SCAN": {"forms": 1}}, "forms": [{"form": "A", "P": {"height_A": -1.7, "neighbours_A": {"Cu": [2.16, 2.38, 2.38, 2.39, 2.41, 2.44, 2.46, 2.65, 2.66, 2.82]}, "next_atom_beyond_those_A": 3.38, "Voronoi_volume_A3": 11.4, "from_the_nearest_Cu_site_A": 0.1, "Bader_charge_e": -0.58}, "over_the_lowest_form_eV": {"r²SCAN": 0.0}}]}, {"defect": "P in place of Cu, with one Cu vacancy", "searched": {"PET-MAD": {"starts": 292, "forms": 241, "paths": 270}, "r²SCAN": {"forms": 11, "paths": 7, "further_tops_looked_at": 9}}, "forms": [{"form": "A", "P": {"height_A": -1.64, "neighbours_A": {"Cu": [2.17, 2.37, 2.38, 2.4, 2.43, 2.46, 2.5, 2.59, 2.63, 2.81]}, "next_atom_beyond_those_A": 3.31, "Voronoi_volume_A3": 11.5, "from_the_nearest_Cu_site_A": 0.26, "Bader_charge_e": -0.59}, "emptiest_Cu_site_before_it_was_emptied": {"height_A": 0.31, "neighbours_A": {"O": [2.0, 2.07, 2.19], "Cu": [2.27, 2.49, 2.49]}, "next_atom_beyond_those_A": 2.63, "Voronoi_volume_A3": 11.8}, "nearest_atom_to_that_site_now_A": 1.91, "P_to_that_A": 4.93, "over_the_lowest_form_eV": {"r²SCAN": 0.0}}, {"form": "B", "P": {"height_A": -1.68, "neighbours_A": {"Cu": [2.17, 2.39, 2.39, 2.41, 2.42, 2.43, 2.47, 2.6, 2.67, 2.69]}, "next_atom_beyond_those_A": 3.4, "Voronoi_volume_A3": 11.5, "from_the_nearest_Cu_site_A": 0.1, "Bader_charge_e": -0.57}, "emptiest_Cu_site_before_it_was_emptied": {"height_A": 0.31, "neighbours_A": {"O": [2.0, 2.07, 2.19], "Cu": [2.27, 2.49, 2.49]}, "next_atom_beyond_those_A": 2.63, "Voronoi_volume_A3": 11.8}, "nearest_atom_to_that_site_now_A": 1.92, "P_to_that_A": 4.44, "over_the_lowest_form_eV": {"r²SCAN": 0.07}}, {"form": "C", "P": {"height_A": -1.38, "neighbours_A": {"Cu": [2.41, 2.44, 2.47, 2.54, 2.55, 2.59, 2.6, 2.6, 2.63, 2.63], "Al": [2.86]}, "next_atom_beyond_those_A": 3.27, "Voronoi_volume_A3": 13.0, "from_the_nearest_Cu_site_A": 0.26, "Bader_charge_e": -0.78}, "emptiest_Cu_site_before_it_was_emptied": {"height_A": 0.31, "neighbours_A": {"O": [2.0, 2.07, 2.19], "Cu": [2.27, 2.49, 2.49]}, "next_atom_beyond_those_A": 2.63, "Voronoi_volume_A3": 11.8}, "nearest_atom_to_that_site_now_A": 1.87, "P_to_that_A": 3.26, "over_the_lowest_form_eV": {"r²SCAN": 0.36}}], "main_hops": [{"hop": 1, "between_forms": ["one that isn't listed", "one that isn't listed"], "atoms_that_move_A": [["Cu", 2.33]], "Cu_at_the_top": {"height_A": -1.4, "neighbours_A": {"Cu": [2.32, 2.41, 2.44, 2.78, 2.9], "P": [2.36], "Al": [2.62]}, "next_atom_beyond_those_A": 3.19, "Voronoi_volume_A3": 16.5, "Bader_charge_e": -0.18}, "top_over_the_lowest_form_eV": {"r²SCAN": 1.11}}, {"hop": 2, "between_forms": ["C", "A"], "atoms_that_move_A": [["P", 3.0], ["Cu", 2.62], ["Cu", 1.78]], "P_at_the_top": {"height_A": -1.33, "neighbours_A": {"Cu": [2.25, 2.26, 2.29, 2.31, 2.34]}, "next_atom_beyond_those_A": 2.81, "Voronoi_volume_A3": 13.0, "Bader_charge_e": -0.55}, "top_over_its_two_ends_eV": {"r²SCAN": [0.79, 1.15]}, "top_over_the_lowest_form_eV": {"r²SCAN": 1.15}}], "lowest_route_along_[-101]": {"hops_in_a_repeat": 15, "repeat_A": {"[-101]": 2.53, "[1-21]": 8.76}, "highest_hop": 2, "migration_barrier_eV": {"r²SCAN": 1.15, "PBEsol": 1.26, "RPBE": 1.06}}, "lowest_route_along_[1-21]": {"hops_in_a_repeat": 15, "repeat_A": {"[-101]": 2.53, "[1-21]": 8.76}, "highest_hop": 2, "migration_barrier_eV": {"r²SCAN": 1.15, "PBEsol": 1.26, "RPBE": 1.06}}}, {"defect": "P as an interstitial, or on a site beside an interstitial Cu atom", "searched": {"PET-MAD": {"starts": 180, "forms": 58, "paths": 406}, "r²SCAN": {"forms": 6, "paths": 4, "further_tops_looked_at": 3}}, "forms": [{"form": "A", "P": {"height_A": -1.8, "neighbours_A": {"Cu": [2.16, 2.3, 2.33, 2.34, 2.42, 2.43, 2.47, 2.51, 2.78, 2.89]}, "next_atom_beyond_those_A": 3.28, "Voronoi_volume_A3": 11.2, "from_the_nearest_Cu_site_A": 0.31, "Bader_charge_e": -0.56}, "Cu_atom_farthest_off_a_site": {"height_A": 0.21, "neighbours_A": {"O": [2.17, 2.2, 2.21], "Cu": [2.3, 2.36, 2.57, 2.66], "Al": [2.63]}, "next_atom_beyond_those_A": 2.78, "Voronoi_volume_A3": 11.2, "from_the_nearest_Cu_site_A": 2.11}, "P_to_that_A": 3.88, "host_atoms_well_off_their_sites": 1, "over_the_lowest_form_eV": {"r²SCAN": 0.0}}, {"form": "B", "P": {"height_A": -1.71, "neighbours_A": {"Cu": [2.23, 2.35, 2.36, 2.39, 2.39, 2.44, 2.47, 2.47, 2.52, 2.71]}, "next_atom_beyond_those_A": 3.03, "Voronoi_volume_A3": 10.9, "from_the_nearest_Cu_site_A": 0.29, "Bader_charge_e": -0.55}, "Cu_atom_farthest_off_a_site": {"height_A": 0.04, "neighbours_A": {"O": [2.22, 2.29, 2.47], "P": [2.23], "Cu": [2.33, 2.56, 2.62, 2.63, 2.68], "Al": [2.75]}, "next_atom_beyond_those_A": 2.79, "Voronoi_volume_A3": 11.3, "from_the_nearest_Cu_site_A": 1.96}, "P_to_that_A": 2.23, "host_atoms_well_off_their_sites": 1, "over_the_lowest_form_eV": {"r²SCAN": 0.36}}], "main_hops": [{"hop": 1, "between_forms": ["one that isn't listed", "B"], "atoms_that_move_A": [["P", 2.16], ["Cu", 2.02], ["Cu", 0.85]], "P_at_the_top": {"height_A": -1.02, "neighbours_A": {"Cu": [2.13, 2.15, 2.17, 2.3, 2.47], "Al": [2.5]}, "next_atom_beyond_those_A": 2.76, "Voronoi_volume_A3": 11.6, "Bader_charge_e": -0.77}, "top_over_the_lowest_form_eV": {"r²SCAN": 1.16}}, {"hop": 2, "between_forms": ["B", "B"], "atoms_that_move_A": [["P", 2.18], ["Cu", 2.02], ["Cu", 1.98]], "P_at_the_top": {"height_A": -1.81, "neighbours_A": {"Cu": [2.2, 2.2, 2.22, 2.23, 2.3, 2.33, 2.49, 2.57]}, "next_atom_beyond_those_A": 3.25, "Voronoi_volume_A3": 10.6, "Bader_charge_e": -0.46}, "top_over_its_two_ends_eV": {"r²SCAN": [0.85, 0.85]}, "top_over_the_lowest_form_eV": {"r²SCAN": 1.21}}], "lowest_route_along_[-101]": {"hops_in_a_repeat": 9, "repeat_A": {"[-101]": 8.85, "[1-21]": 2.19}, "highest_hop": 2, "migration_barrier_eV": {"r²SCAN": 1.21, "PBEsol": 1.44, "RPBE": 0.9}}, "lowest_route_along_[1-21]": {"hops_in_a_repeat": 9, "repeat_A": {"[-101]": 8.85, "[1-21]": 2.19}, "highest_hop": 2, "migration_barrier_eV": {"r²SCAN": 1.21, "PBEsol": 1.44, "RPBE": 0.9}}}], "result": {"in the perfect crystal": {"carried_in_r²SCAN_by": "P in place of Cu, with one Cu vacancy", "activation_energy_eV": {"r²SCAN": 1.5, "PBEsol": 1.64, "RPBE": 1.29}}, "along [-101]": {"carried_in_r²SCAN_by": "P in place of Cu, with one Cu vacancy", "activation_energy_eV": {"r²SCAN": 1.37, "PBEsol": 1.47, "RPBE": 1.12}}, "along [1-21]": {"carried_in_r²SCAN_by": "P in place of Cu, with one Cu vacancy", "activation_energy_eV": {"r²SCAN": 1.37, "PBEsol": 1.47, "RPBE": 1.12}}, "easiest_top_over_the_lowest_state_in_the_perfect_crystal_eV": {"r²SCAN": 0.58, "PBEsol": 0.75, "RPBE": 0.41}, "easiest_direction_less_the_perfect_crystal_eV": {"r²SCAN": -0.13, "PBEsol": -0.17, "RPBE": -0.17}, "with_the_segregation_energy_counted": {"about": "That difference plus the segregation energy is the change in the activation energy of the flux of P, while it's dilute and in equilibrium with the perfect crystal. A strongly bound one soon fills its sites, and then gains less.", "easiest_direction_less_the_perfect_crystal_eV": {"r²SCAN": -0.92, "PBEsol": -0.89, "RPBE": -0.89}, "agreement": "The methods agree on the sign. In r²SCAN, PBEsol and RPBE that flux has a lower activation energy along the interface. They span 0.03 eV, or 3% of the largest."}, "log10_rates": {"about": "The common logarithm of (kT/h) exp(−E/kT), per second, with that activation energy as E. The prefactor is assumed, and entropies and correlation are left out, so it may be off by a few powers of ten.", "at_100_C": {"easiest direction": {"r²SCAN": -5.6, "PBEsol": -7.0, "RPBE": -2.2, "spread": 4.8}, "perfect crystal": {"r²SCAN": -7.4, "PBEsol": -9.3, "RPBE": -4.5, "spread": 4.8}}, "at_400_C": {"easiest direction": {"r²SCAN": 2.9, "PBEsol": 2.1, "RPBE": 4.8, "spread": 2.7}, "perfect crystal": {"r²SCAN": 1.9, "PBEsol": 0.9, "RPBE": 3.5, "spread": 2.6}}}}, "structures": {"of": "P in place of Cu, with one Cu vacancy, at the interface, relaxed in r²SCAN", "cell_A": [[8.8491, 2.1896, 0.0], [-6.3208, 6.5688, 0.0], [0.0, 0.0, 25.072]], "interface_at_z_A": 12.54, "symbols": "O O O O O O O O O O O O Al Al Al Al Cu Cu Cu Cu Cu Cu Cu Cu Cu Cu Cu Cu Cu Al Al Al Al O O O O O O O O O O O O Al Al Al Al Al Al Al Al O O O O O O O O O O O O Al Al Al Al Al Al Al Al O O O O O O O O O O O O Al Al Al Al Al Al Al Al Cu Cu Cu Cu Cu Cu Cu Cu Cu Cu Cu Cu Cu Cu Cu Cu Cu Cu Cu Cu Cu Cu Cu Cu Cu Cu Cu Cu Cu Cu Cu Cu Cu Cu Cu Cu Cu Cu Cu Cu Cu Cu Cu Cu Cu Cu Cu Cu Cu Cu Cu Cu Cu Cu Cu Cu Cu Cu Cu Cu Cu Cu Cu Cu Cu Cu Cu Cu Cu Cu Cu Cu Cu Cu Cu Cu Cu Cu Cu Cu P", "lowest_form_A": [[1.09, 8.31, 20.95], [-5.21, 5.55, 20.95], [0.33, 1.47, 20.95], [4.24, 5.03, 20.96], [-2.05, 2.28, 20.99], [-2.84, 4.76, 20.97], [-3.32, 7.21, 20.99], [-0.78, 6.64, 20.97], [4.77, 2.58, 20.96], [-0.18, 3.92, 20.97], [2.38, 3.34, 20.96], [1.58, 5.84, 20.99], [3.16, 6.22, 21.51], [6.34, 2.92, 21.51], [-1.26, 5.11, 21.52], [1.89, 1.81, 21.51], [3.82, 5.11, 23.73], [2.57, 7.31, 23.79], [7.57, 2.88, 23.79], [-2.49, 2.88, 23.58], [-3.76, 5.08, 23.58], [1.24, 0.76, 23.79], [0.01, 2.96, 23.58], [-1.26, 5.11, 23.91], [-2.58, 7.28, 23.58], [2.52, 2.94, 23.73], [1.28, 5.16, 23.58], [-0.04, 7.29, 23.58], [5.05, 2.9, 23.73], [4.39, 1.02, 13.67], [1.29, 4.37, 13.7], [-6.22, 6.5, 13.66], [5.67, 5.53, 13.68], [0.22, 5.53, 14.37], [-2.35, 6.09, 14.33], [-1.59, 3.58, 14.32], [3.39, 2.26, 14.35], [0.78, 2.84, 14.29], [-4.72, 6.92, 14.33], [-4.26, 4.46, 14.34], [2.05, 7.22, 14.37], [2.83, 4.68, 14.38], [-1.03, 1.12, 14.29], [5.22, 3.97, 14.32], [-0.34, 7.96, 14.28], [-1.26, 5.09, 15.29], [1.9, 1.81, 15.28], [3.19, 6.19, 15.32], [6.33, 2.89, 15.24], [-0.62, 2.54, 15.6], [-3.78, 5.83, 15.51], [3.81, 3.63, 15.64], [0.64, 6.91, 15.64], [6.72, 4.26, 16.52], [0.52, 1.48, 16.53], [-0.27, 4.07, 16.54], [3.57, 7.56, 16.54], [-2.64, 4.76, 16.53], [2.89, 0.79, 16.53], [2.29, 3.17, 16.54], [4.96, 2.56, 16.53], [4.15, 5.16, 16.56], [-0.86, 6.46, 16.55], [1.8, 5.85, 16.56], [7.31, 1.89, 16.52], [-6.3, 6.56, 17.44], [-3.15, 3.28, 17.45], [-1.9, 7.65, 17.45], [1.27, 4.37, 17.46], [-1.26, 5.1, 17.9], [1.9, 1.81, 17.89], [3.17, 6.2, 17.9], [6.33, 2.91, 17.88], [0.86, 3.01, 18.76], [-1.77, 3.6, 18.76], [-0.97, 1.03, 18.75], [-2.3, 6.29, 18.77], [-4.93, 6.89, 18.76], [-4.13, 4.32, 18.76], [5.29, 4.1, 18.76], [2.65, 4.7, 18.77], [3.46, 2.12, 18.76], [2.12, 7.39, 18.76], [-0.51, 7.98, 18.75], [0.29, 5.4, 18.77], [-0.63, 2.55, 19.79], [-3.79, 5.84, 19.79], [3.8, 3.65, 19.8], [0.64, 6.93, 19.79], [-6.32, 6.57, 20.02], [5.68, 5.47, 20.03], [4.43, 1.1, 20.03], [1.27, 4.37, 20.04], [5.06, 4.39, 0.67], [3.8, 6.6, 0.7], [-6.33, 6.59, 0.74], [-1.27, 2.24, 0.65], [-2.58, 4.37, 0.7], [-3.79, 6.57, 0.66], [1.23, 2.23, 0.69], [0.03, 4.4, 0.7], [-1.3, 6.64, 0.69], [3.76, 2.21, 0.67], [2.51, 4.42, 0.66], [1.22, 6.6, 0.65], [6.3, 2.2, 0.7], [6.3, 3.7, 2.74], [5.02, 5.88, 2.77], [-5.08, 5.88, 2.77], [-0.03, 1.51, 2.76], [-1.29, 3.7, 2.74], [-2.56, 5.88, 2.75], [2.49, 1.5, 2.74], [1.24, 3.7, 2.75], [-0.04, 5.89, 2.74], [5.01, 1.52, 2.76], [3.76, 3.71, 2.74], [2.49, 5.9, 2.74], [1.23, 8.07, 2.76], [-2.57, 3.0, 4.82], [-3.83, 5.18, 4.84], [1.22, 0.8, 4.84], [-0.05, 3.0, 4.81], [-1.32, 5.18, 4.82], [-2.59, 7.37, 4.82], [2.48, 3.0, 4.81], [1.21, 5.19, 4.8], [-0.06, 7.37, 4.81], [5.0, 3.01, 4.81], [3.74, 5.19, 4.84], [2.48, 7.38, 4.84], [7.55, 3.0, 4.82], [-1.33, 2.29, 6.9], [-2.59, 4.47, 6.93], [-3.86, 6.66, 6.93], [1.2, 2.28, 6.88], [-0.07, 4.47, 6.87], [-1.34, 6.66, 6.88], [3.71, 2.3, 6.87], [2.45, 4.49, 6.88], [1.2, 6.67, 6.89], [6.26, 2.29, 6.86], [5.0, 4.49, 6.9], [3.73, 6.68, 6.92], [-6.38, 6.67, 6.93], [-0.08, 1.59, 9.0], [-1.35, 3.77, 8.99], [-2.6, 5.96, 9.02], [2.44, 1.56, 8.98], [1.19, 3.78, 8.91], [-0.08, 5.95, 8.91], [4.95, 1.59, 8.88], [3.69, 3.78, 8.93], [2.45, 5.96, 8.99], [1.18, 8.15, 8.95], [6.24, 3.75, 8.96], [4.98, 5.96, 9.01], [-5.15, 5.96, 9.05], [1.09, 0.86, 11.15], [-1.37, 5.27, 11.13], [-2.66, 7.46, 11.06], [2.38, 3.06, 11.02], [1.19, 5.24, 11.1], [-0.2, 7.43, 10.87], [4.94, 3.03, 10.94], [3.74, 5.25, 11.06], [2.4, 7.43, 11.11], [7.44, 2.96, 11.08], [-2.62, 3.04, 11.12], [-3.9, 5.26, 11.12], [0.75, 6.86, 12.88], [3.78, 3.64, 12.88], [-0.68, 2.37, 12.79], [-0.04, 3.22, 10.9]], "top_of_the_easiest_route_A": [[1.09, 8.31, 20.95], [-5.21, 5.55, 20.95], [0.33, 1.47, 20.95], [4.24, 5.03, 20.96], [-2.05, 2.28, 20.99], [-2.84, 4.76, 20.97], [-3.32, 7.21, 20.99], [-0.78, 6.64, 20.97], [4.77, 2.58, 20.96], [-0.18, 3.92, 20.97], [2.38, 3.34, 20.96], [1.58, 5.84, 20.99], [3.16, 6.22, 21.51], [6.34, 2.92, 21.51], [-1.26, 5.11, 21.52], [1.89, 1.81, 21.51], [3.82, 5.11, 23.73], [2.57, 7.31, 23.79], [7.57, 2.88, 23.79], [-2.49, 2.88, 23.58], [-3.76, 5.08, 23.58], [1.24, 0.76, 23.79], [0.01, 2.96, 23.58], [-1.26, 5.11, 23.91], [-2.58, 7.28, 23.58], [2.52, 2.94, 23.73], [1.28, 5.16, 23.58], [-0.04, 7.29, 23.58], [5.05, 2.9, 23.73], [4.44, 1.08, 13.64], [1.29, 4.39, 13.68], [-6.36, 6.58, 13.76], [5.68, 5.55, 13.64], [0.22, 5.58, 14.36], [-2.37, 6.16, 14.34], [-1.57, 3.64, 14.25], [3.39, 2.28, 14.34], [0.78, 2.87, 14.3], [-4.77, 6.93, 14.33], [-4.24, 4.49, 14.33], [2.05, 7.25, 14.4], [2.83, 4.71, 14.38], [-1.09, 1.21, 14.32], [5.21, 4.01, 14.34], [-0.32, 8.01, 14.29], [-1.26, 5.12, 15.27], [1.91, 1.85, 15.29], [3.2, 6.21, 15.32], [6.32, 2.93, 15.27], [-0.63, 2.56, 15.57], [-3.77, 5.84, 15.55], [3.8, 3.66, 15.64], [0.64, 6.94, 15.64], [6.72, 4.3, 16.52], [0.52, 1.5, 16.52], [-0.28, 4.09, 16.52], [3.57, 7.58, 16.54], [-2.63, 4.77, 16.52], [2.88, 0.81, 16.53], [2.3, 3.19, 16.54], [4.95, 2.58, 16.53], [4.15, 5.18, 16.57], [-0.86, 6.48, 16.55], [1.8, 5.87, 16.56], [7.31, 1.91, 16.54], [-6.31, 6.58, 17.44], [-3.15, 3.29, 17.45], [-1.9, 7.66, 17.45], [1.26, 4.38, 17.46], [-1.26, 5.11, 17.89], [1.9, 1.83, 17.9], [3.17, 6.21, 17.91], [6.33, 2.92, 17.89], [0.85, 3.02, 18.75], [-1.77, 3.62, 18.76], [-0.97, 1.04, 18.75], [-2.3, 6.3, 18.76], [-4.93, 6.9, 18.75], [-4.13, 4.32, 18.76], [5.29, 4.11, 18.76], [2.65, 4.71, 18.77], [3.45, 2.13, 18.76], [2.12, 7.4, 18.76], [-0.51, 7.99, 18.76], [0.29, 5.41, 18.76], [-0.63, 2.56, 19.79], [-3.79, 5.84, 19.8], [3.8, 3.65, 19.8], [0.63, 6.93, 19.8], [-6.32, 6.57, 20.02], [5.68, 5.48, 20.03], [4.43, 1.1, 20.03], [1.27, 4.37, 20.04], [5.06, 4.35, 0.67], [3.8, 6.55, 0.7], [-6.33, 6.55, 0.74], [-1.26, 2.19, 0.66], [-2.56, 4.32, 0.69], [-3.78, 6.52, 0.66], [1.24, 2.19, 0.7], [0.04, 4.35, 0.7], [-1.29, 6.59, 0.7], [3.77, 2.16, 0.67], [2.52, 4.37, 0.67], [1.23, 6.54, 0.65], [6.31, 2.14, 0.69], [6.31, 3.6, 2.73], [5.03, 5.78, 2.76], [-5.07, 5.8, 2.76], [-0.02, 1.42, 2.76], [-1.28, 3.61, 2.74], [-2.54, 5.79, 2.74], [2.5, 1.41, 2.73], [1.26, 3.61, 2.76], [-0.03, 5.8, 2.74], [5.03, 1.43, 2.76], [3.77, 3.61, 2.74], [2.5, 5.8, 2.74], [1.24, 7.98, 2.75], [-2.55, 2.85, 4.82], [-3.82, 5.05, 4.82], [1.24, 0.67, 4.84], [-0.03, 2.86, 4.83], [-1.29, 5.04, 4.82], [-2.57, 7.24, 4.81], [2.49, 2.86, 4.82], [1.23, 5.06, 4.82], [-0.03, 7.24, 4.8], [5.03, 2.86, 4.81], [3.75, 5.05, 4.82], [2.5, 7.25, 4.82], [7.56, 2.86, 4.82], [-1.3, 2.1, 6.93], [-2.56, 4.29, 6.88], [-3.83, 6.49, 6.92], [1.22, 2.12, 6.92], [-0.04, 4.28, 6.9], [-1.3, 6.49, 6.85], [3.74, 2.12, 6.87], [2.47, 4.31, 6.9], [1.22, 6.5, 6.88], [6.29, 2.12, 6.86], [5.01, 4.29, 6.89], [3.75, 6.5, 6.88], [-6.35, 6.49, 6.91], [-0.04, 1.35, 9.02], [-1.32, 3.54, 8.99], [-2.53, 5.74, 8.94], [2.47, 1.37, 8.99], [1.2, 3.58, 9.02], [-0.04, 5.7, 8.92], [4.99, 1.38, 8.87], [3.7, 3.56, 8.95], [2.47, 5.79, 8.98], [1.22, 7.94, 8.93], [6.26, 3.54, 8.97], [5.01, 5.72, 8.92], [-5.07, 5.73, 8.99], [-0.62, 2.69, 12.61], [-1.21, 4.9, 11.09], [-2.48, 7.16, 10.98], [2.39, 2.85, 11.12], [1.27, 5.1, 11.12], [-0.11, 7.19, 10.82], [4.94, 2.77, 10.99], [3.75, 5.06, 10.98], [2.59, 7.36, 11.12], [7.41, 2.76, 11.11], [-2.61, 2.77, 11.08], [-3.7, 4.9, 10.95], [0.86, 6.87, 12.86], [3.81, 3.68, 12.89], [-4.22, 6.66, 12.45], [0.67, 1.34, 11.21]]}, "notes_on_the_results": {"doubts": ["For P in place of Cu, with one Cu vacancy, at the interface: its highest hop along [-101] moves 3 atoms at once, by 7.4 Å in all, in a cell only 9.1 Å wide, so its barrier may depend on that width.", "For P in place of Cu, with one Cu vacancy, at the interface: its highest hop along [1-21] moves 3 atoms at once, by 7.4 Å in all, in a cell only 9.1 Å wide, so its barrier may depend on that width."]}, "run_times": ["search for forms and paths on the learned potential PET-MAD, 22 runs (107 to 176 atoms): 2 to 2,527 s each on 8 vCPUs (AMD EPYC, Intel Xeon).", "search for forms and paths on the learned potential PET-MAD, 2 runs (174 to 176 atoms): 3,089 to 7,226 s each on 16 vCPUs (AMD EPYC, Intel Xeon).", "force constants on the learned potential PET-MAD, from which DFT's optimiser starts, 13 runs (174 to 176 atoms): 47 to 308 s each on 8 vCPUs (AMD EPYC, Intel Xeon).", "r²SCAN relaxations of forms, paths and saddles in the DFT code, 18 runs (174 to 176 atoms): 11 to 121 s each on one H100.", "r²SCAN single point, with a search for lower electronic states, in the DFT code, 16 runs (107 to 176 atoms): 37 to 63 s each on one H100.", "PBEsol stresses of the perfect crystal, for its lattice, in the DFT code (1 atoms): 4 s on 16 vCPUs (AMD EPYC).", "PBEsol single point, with a search for lower electronic states, in the DFT code, 13 runs (107 to 176 atoms): 23 to 44 s each on one H100.", "RPBE stresses of the perfect crystal, for its lattice, in the DFT code (1 atoms): 5 s on 16 vCPUs (AMD EPYC).", "RPBE single point, with a search for lower electronic states, in the DFT code, 13 runs (107 to 176 atoms): 25 to 52 s each on one H100.", "r²SCAN single point, with a search for lower electronic states, in the DFT code, 2 runs (108 to 175 atoms): 441 to 861 s each on 16 vCPUs (AMD EPYC).", "PBEsol single point, with a search for lower electronic states, in the DFT code, 2 runs (108 to 175 atoms): 281 to 433 s each on 16 vCPUs (AMD EPYC).", "RPBE single point, with a search for lower electronic states, in the DFT code, 2 runs (108 to 175 atoms): 298 to 489 s each on 16 vCPUs (AMD EPYC).", "r²SCAN relaxations of forms, paths and saddles in the DFT code, 8 runs (107 to 109 atoms): 111 to 1,456 s each on 8 vCPUs (AMD EPYC 9755)."]}